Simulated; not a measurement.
{"property": "XPS core-level shifts at a defect", "host": "zinc-blende BAs", "formula": "BAs", "space_group": "F-43m", "defect": "As on a site of B next to Si on a site of B", "symbol": "As_B–Si_B(-1)", "charge": -1, "series": ["Core-level shifts of Si in zinc-blende BAs", "Core-level shifts of the host's atoms around a guest on a site of B next to As on a site of B in zinc-blende BAs"], "method": "Every value is calculated by DFT, and not measured, in the plane-wave PAW program VASP 6.6.1. The cell has 216 sites, on a lattice from r²SCAN in our DFT code, with one mean-value k-point, a cutoff of 320 eV and the PAW files As_GW, B_GW and Si_GW. The start is the lowest state of this charge in an earlier search of many sites, shapes and spins, in r²SCAN and HSE06. Its relaxation is in the meta-GGA r²SCAN, as a closed shell. That state's bonds, charges and core levels are used to choose at most three atoms, within 5.5 Å of the defect. On that structure, r²SCAN, the screened hybrid HSE06 and the GGA PBEsol give each one's binding energy as the difference of two total energies (ΔSCF), without and with a whole core hole. Its electron leaves the cell, the valence electrons relax, and the atoms and the other core electrons are held. The hole has no spin, and there is no spin–orbit coupling. Such an energy holds a constant of the PAW file, so only its shift is given, from a reference in the same supercell. Our own code aligns each cell with the perfect one by its far atoms' core levels, and takes out the potential of a charged defect's images, as Kumagai and Oba's point charges (Phys. Rev. B 89, 195205) in the crystal's calculated static permittivity. The warm-ups start from neutral atoms' density, which in a charged cell draws a harmless warning from VASP's mixer (BRMIX).", "definitions": "A positive shift is to a higher binding energy. It's that between two peaks of one sample, with one Fermi level, in the limit of few defects. A defect that moves the Fermi level also moves all the peaks together, which isn't counted. A charged defect's own potential is counted, with no screening by free carriers or by a nearby defect of the other sign. The initial-state part is from the Kohn–Sham core level in the ground state, and the screening part is the rest, which is negative where the electrons screen the hole better than at the reference. The final state is the one that an SCF with a closed shell reached, and there are no satellites, widths or intensities. Few atoms lie beside a dilute defect, so a shift doesn't show that its peak could be seen. A small v is a vacancy.", "lab_check": "This method missed its lab check, whose mark was a mean miss of 25%. On 36 shifts of a host's atom with one or two known bonds changed, r²SCAN's mean miss was 0.63 eV, or 56% of the measured shifts' mean size (59% in HSE06 and 52% in PBEsol). Of the 34 that were measured at 0.3 eV or more, it gave 33 the right sign and 1 almost no shift, but it gave the smaller shift of Si–H in silicon the wrong sign. All are lines of O, C, Si, Ge or As, so no metal's line was checked, and none was measured at a lone defect in a bulk crystal. They are of the same bond at a surface, at an interface or in a film, where its strain, screening and charge differ. Our shift was too large in 13 of the 14 where our defect was charged (mostly O–H), and too small in 15 of the 22 where it was neutral. On 6 shifts between two forms of a guest, mostly in heavily doped or implanted samples, r²SCAN's mean miss was 2.55 eV (89%), with every sign right. Most of that miss is from two shifts in SiO₂ between forms of opposite charge, which it made about 2.5 times too large.", "known_error": "In our tests in r²SCAN, a cell about twice as large moved 35 shifts at 16 charged defects by a mean 0.02 eV (1.5% of their mean size) and at most 0.08, and 12 shifts at 6 neutral ones by a mean 0.04 eV (6%) and at most 0.15, at a deep defect in silicon. A cutoff of 600 eV with harder PAW files for the light elements moved 20 shifts by a mean 0.01 eV (0.7%). Like atoms' core levels in the perfect cells differ by up to 0.04 eV, and mostly by under 0.01, so a shift of under 0.1 eV means little. Searching 61 defects again, with three times the random moves, found a lower state at 7 of their 183 stable charges (4%).", "notes": ["With one k-point, atoms that should be alike beside a deep defect in silicon can differ in their places and shifts, and the most shifted of them is the one given. This host has shown the same error.", "In our tests on a few gas molecules, the frozen core of this PAW file for Si made Si 2p shifts about 10% larger than all-electron ΔSCF's in PySCF with bonds to F or Cl, and about 20% with bonds to O.", "This PAW file for As freezes the shallow 3d shell that holds the hole, which can put its shifts off, above all beside O or F. "], "lines": [{"line": "Si 2p", "atom": "Si2", "which": "the defect's own Si", "neighbours_in_r²SCAN": "5 As at 2.27 to 2.52 Å", "against": "the line of Si_B(+1) in the same crystal", "note": "With the hole the far atoms feel only part of the charge that they do of a hole in the perfect crystal (73% in r²SCAN, 74% in HSE06 and 72% in PBEsol). So some charge may have fallen towards that hole, or another final state may lie close by, and this shift is less sure.", "shift_eV": {"r²SCAN": -1.47, "HSE06": -1.48, "PBEsol": -1.38}, "agreement_between_methods": "The three methods agree on the sign. They span 0.10 eV, or 7% of their mean size.", "parts_in_r²SCAN_eV": {"initial_state": -1.25, "screening": -0.22}, "alignment_and_images_included_in_r²SCAN_eV": -0.52, "reference_sites_in_r²SCAN": [{"neighbours": "4 As at 2.28 Å"}]}, {"line": "As 3d", "atom": "As1", "which": "part of the defect itself, on no site of As's own or sharing one", "neighbours_in_r²SCAN": "4 As at 2.38 to 2.72 Å and 1 Si at 2.52 Å", "against": "the line of As in the perfect crystal", "shift_eV": {"r²SCAN": -1.42, "HSE06": -1.44, "PBEsol": -1.31}, "agreement_between_methods": "The three methods agree on the sign. They span 0.13 eV, or 9% of their mean size.", "parts_in_r²SCAN_eV": {"initial_state": -0.91, "screening": -0.51}, "alignment_and_images_included_in_r²SCAN_eV": -0.18, "reference_sites_in_r²SCAN": [{"neighbours": "4 B at 2.07 Å"}]}, {"line": "As 3d", "atom": "As9", "which": "of the As at and around the defect, the one with the largest initial-state shift, which is bonded to the defect's own As", "neighbours_in_r²SCAN": "3 B at 2.04 to 2.06 Å and 1 As at 2.72 Å", "against": "the line of As in the perfect crystal", "shift_eV": {"r²SCAN": -1.45, "HSE06": -1.51, "PBEsol": -1.32}, "agreement_between_methods": "The three methods agree on the sign. They span 0.19 eV, or 13% of their mean size.", "parts_in_r²SCAN_eV": {"initial_state": -1.21, "screening": -0.24}, "alignment_and_images_included_in_r²SCAN_eV": -0.17, "reference_sites_in_r²SCAN": [{"neighbours": "4 B at 2.07 Å"}]}], "structure_in_r²SCAN": {"shape": "One As lies 0.61 Å from a 4-fold site of B, with 4 As at 2.38 to 2.72 Å and 1 Si at 2.52 Å. One Si lies on a 4-fold site of B, with 5 As at 2.27 to 2.52 Å. Those two atoms are 2.52 Å apart. Of the host's other atoms, these have drawn together: As–As from 3.38 to 2.80 Å and As–As from 3.38 to 2.77 Å.", "largest_force_eV_per_Å": 0.03, "triplet_above_the_closed_shell_at_this_structure_and_k_point_eV": 0.65, "nearest_and_most_shifted_atoms": {"columns": "atom, x, y and z (Å from the defect's middle), and initial-state shift (eV; As 3d, B 1s and Si 2p) from its own site in the perfect crystal, or for one of the defect's own atoms from its reference", "rows": ["As1 -0.883 0.017 -0.898 -0.91", "Si2 0.883 -0.017 0.899 -1.25", "As3 0.162 2.022 0.225 -1.16", "As4 2.386 -1.278 -0.240 -0.25", "As5 -0.268 -1.269 2.409 -0.20", "As6 0.000 -1.314 -2.666 -0.34", "As7 -2.665 -1.282 0.022 -0.24", "As8 2.304 1.296 2.332 -0.62", "As9 -2.605 1.301 -2.559 -1.21", "B10 1.121 -2.440 -1.375 -0.27", "B11 -1.399 -2.434 1.147 -0.24", "B12 1.141 2.641 -1.395 -0.39", "B13 -1.446 2.659 1.180 -0.43", "B14 3.489 0.065 -1.346 -0.17", "B15 1.079 0.055 -3.740 -0.22", "B16 -1.373 0.072 3.512 -0.15", "B17 -1.365 2.472 -3.716 -0.39", "B18 -3.754 2.480 -1.337 -0.41", "B19 -3.760 0.098 -3.731 -0.44"]}, "references": {"Si_B(+1)": "One Si lies on a 4-fold site of B, with 4 As at 2.28 Å."}, "primitive_cell_Å": ["2.3922 -2.3922 0.0000", "-2.3922 0.0000 -2.3922", "2.3922 2.3922 0.0000"], "supercell_matrix": [[-3, 0, 3], [-3, 0, -3], [-3, -6, -3]], "nearest_image_Å": 14.4}, "run_times": ["r²SCAN relaxation in VASP, with core levels and a triplet's single point, 2 runs (216 atoms): 427 to 1,006 s each on 16 vCPUs (AMD EPYC, Intel Xeon).", "r²SCAN relaxation of the perfect cell in VASP, with core levels (216 atoms): 388 s on 16 vCPUs (AMD EPYC).", "r²SCAN single point in VASP, and its Bader charges in critic2 (216 atoms): 219 s on 16 vCPUs (Intel Xeon).", "r²SCAN single points without a core hole and with each, in VASP, from a semilocal warm-up, 3 runs (216 atoms): 354 to 531 s each on 16 vCPUs (AMD EPYC, Intel Xeon).", "HSE06 single point without a core hole, in VASP, from a semilocal warm-up, 3 runs (216 atoms): 762 to 1,241 s each on 16 vCPUs (AMD EPYC, Intel Xeon).", "HSE06 single point with a core hole, in VASP, from a semilocal warm-up, 5 runs (216 atoms): 546 to 1,075 s each on 16 vCPUs (AMD EPYC, Intel Xeon).", "PBEsol single points without a core hole and with each, in VASP, from a semilocal warm-up, 3 runs (216 atoms): 158 to 280 s each on 16 vCPUs (AMD EPYC, Intel Xeon).", "PBEsol single point without a core hole, in VASP, from a semilocal warm-up (216 atoms): 89 s on 16 vCPUs (AMD EPYC)."]}